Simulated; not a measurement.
{"formula": "ZnF2", "space_group": "P4_2/mnm", "property": "point defect", "of": {"defect": "interstitial Cu"}, "method": {"name": "HSE06 supercell at one k-point, with the atoms held where r²SCAN left them after a search in PBEsol, and corrected for its size", "program": "VASP 6.6.1, with our DFT code for the band gap and the permittivities, and pydefect 0.10.1 for the correction", "known_error": "Twelve levels of V to Ni in five semiconductors, none an oxide or halide, lay 0.2 eV too near the valence band on average and up to 0.75."}, "notes": ["Charges from +3 to −1 were calculated, in a supercell of 78 atoms whose images lie 9.9 Å apart. There, at one mean-value k-point, away from Γ, VASP relaxed 18 defect structures with PBEsol, and then, with r²SCAN, the best at each charge that the defect held. A relaxation stops, often at its first step in the second functional, once it is predicted to gain under 4 meV more in the first or 8 meV in the second, and that gain is counted. One that runs out of steps may have up to 50 meV left. The size correction (after Kumagai and Oba) uses a static permittivity of 6.4 to 8.1 by axis.", "VASP then ran HSE06 on five of the defect's structures and on the perfect cell, with the atoms held. Those are the states that were stable in r²SCAN or might become so, with any other spin that lay lowest in PBEsol but that neither of the two could hold, and the hybrid hasn't tested any other charge. The valence-band top is the perfect cell's highest level, moved by r²SCAN's step from its k-point to the true top, and the gap of 6.2 eV is HSE06's by our DFT code.", "Where Cu has a partly filled d or f shell, its levels are less sure, since its structures and spins come from semilocal functionals, and a hybrid too can misplace such a shell.", "Each charge's spin was chosen at a k-point that splits degenerate levels, and in PBEsol unless another came close there, so a higher one may be the true one. Only its likeliest places were calculated, so a lower one may have been missed. Only the nearest neighbours are listed, so longer bonds may be left out.", "The remaining notes are on the crystal's structure and ground state.", "The gap of a halide in r²SCAN is typically 25 to 35% too narrow, by our tests."], "caution": "Some of these results are doubtful; see the notes after them.", "values": {"host_band_gap_eV": 6.15, "stable_charges": null, "transition_levels": [{"charges": "+2/+1", "above_valence_band_eV": 3.15, "below_conduction_band_eV": 3.01}, {"charges": "+1/-1", "above_valence_band_eV": null, "below_conduction_band_eV": null}]}, "structure": {"cell": {"a": 4.703, "c": 3.127}, "sites": [["Zn", "2a", 0, 0, 0], ["F", "4f", 0.3032, 0.3032, 0]], "relaxed_in": "r²SCAN", "starting_structure": "a measured one from the Crystallography Open Database"}, "ground_state": {"method": "r²SCAN", "program": "our DFT code", "energy_above_hull_meV_per_atom": 0, "magnetic_order": "none"}, "notes_on_the_results": {"notes": ["As the Fermi level rises through the gap, the defect's charge seems to go from +2 to +1, then −1. (+2/+1) lies 3.15 eV above the valence-band top and 3.01 eV below the conduction-band bottom. (+1/−1) isn't settled: at a charge of 0, the study in r²SCAN, with self-interaction taken out, traps its electron, and the hybrid binds it less than that study does, and by under 0.6 eV if at all, on a structure from that study. Whatever that state's energy, the charges +1 and −1 cross 5.75 eV above the valence-band top and 0.40 eV below the conduction-band bottom, so the donor level is at least that deep. The charge of −1 may not be stable at all, since the state at a charge of 0 may lie lower.", "Counting from the valence-band top, the study from r²SCAN's energies, in the same gap, has (+3/+2) at 0.51 eV; (+2/+1) at 2.97 eV; (+1/0) at 5.11 eV; (0/−1) unsettled at 6.07 eV. That study's energy at a charge of 0 isn't plain r²SCAN's, whose self-interaction tends to spread a carrier. The trapped electron's energy is taken from its orbital, as calculated in the same structure without that carrier. Not all of that study's levels are settled.", "At a charge of +1, it has 2 F at 1.90 Å. At a charge of +2, with one unpaired electron and 82% of the atoms' spin on one Cu, it has 6 F at 1.86 to 2.21 Å. At a charge of −1, it has 4 F at 2.26 to 2.38 Å and 4 Zn at 2.37 to 2.63 Å, and one F atom has moved 1.1 Å away from it.", "At a charge of +3, HSE06 leaves a force of 0.8 eV/Å, net of any in the perfect cell, on an atom of a localised state that misses being stable by 0.47 eV, so that state might gain up to some tenths of an eV by relaxing. With self-interaction taken out, the study in r²SCAN traps an electron 1.04 eV from the conduction-band bottom, at a charge of 0. Methods can differ by half an eV or more on such a carrier, even on one structure.", "These further numbers aren't settled. A state at a charge of 0 isn't counted, since a carrier is bound less than in r²SCAN with its self-interaction taken out. If it is counted, then by HSE06's own states, at +3, +2, +1, 0 and −1, the metastable (+1/0) lies 0.19 eV below the conduction-band bottom.", "HSE06 often makes so wide a gap too narrow, by a few tenths of an eV or, in the widest, by over 2 eV, so levels may lie further from one edge or both than is given, and one just inside the true gap may be missed."]}, "run_times": {"this_property": ["Our DFT code, r²SCAN single point (6 atoms, 128 k-points): 5 s on 4 vCPUs (AMD EPYC).", "Our DFT code, HSE06 single point with band energies (6 atoms, 64 k-points, bands at 2 k-points): 11 s on 16 vCPUs (AMD EPYC).", "Our DFT code, r²SCAN single point with band energies (6 atoms, 250 k-points, bands at 4 k-points): 6 s on 4 vCPUs (AMD EPYC).", "Our DFT code, r²SCAN DFPT Γ-point phonons, permittivity and Born charges with their ground state (6 atoms, 128 k-points, further k-points of its own for the field's response): 23 s on 4 vCPUs (AMD EPYC).", "pydefect, finite-size charge corrections, 32 runs: 2 to 5 s each on 4 vCPUs (AMD EPYC), summing to 80 s.", "Its runs, timed or not, include those on the perfect crystal, and the semilocal search for the defect's structures."]}}